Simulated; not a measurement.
{"formula": "Ta3Co", "space_group": "Pm-3n", "property": "Bader charges", "method": {"name": "r²SCAN, with Bader's analysis of the density", "program": "our DFT code", "known_error": "In our tests on over 100 crystals, our DFT code's and VASP's mean charges of an element differed by 0.01 e in the median, and by about 0.3 e at most, in perchlorates, where our DFT code's match a calculation with all the electrons."}, "notes": ["A Bader charge is not an oxidation state: in a salt it's usually smaller, and in an alloy it also counts how the atoms share the space.", "Our own script averages the atoms' charges, and gives any maximum of the density on a bond between two like atoms of a non-metal or metalloid to those atoms.", "Electrons between the atoms, as in an electride, count as an atom's unless the density has a maximum there.", "The values leave out spin–orbit coupling.", "The remaining notes are on the crystal's structure and ground state.", "r²SCAN puts the magnetic metals Cr, Fe and Co too low in energy beside many of their compounds, so one that has been made can seem unstable, most of all where that element is among its competing phases.", "r²SCAN can give a metal moments that are too large, or that the real one lacks, and can choose the wrong order."], "caution": "The crystal's structure or ground state is in some doubt; see the notes after the results.", "structure": {"cell": {"a": 5.057}, "sites": [["Ta", "6c", 0.25, 0, 0.5], ["Co", "2a", 0, 0, 0]], "relaxed_in": "r²SCAN", "starting_structure": "a calculated one from the Alexandria database"}, "values": {"mean_charges_e": {"Ta": 0.4, "Co": -1.19}, "mean_basin_volumes_Å3": {"Ta": 16.2, "Co": 16.0}}, "ground_state": {"method": "r²SCAN", "program": "our DFT code", "energy_above_hull_meV_per_atom": 95, "magnetic_order": "antiferromagnetic"}, "notes_on_the_results": {"notes": ["The remaining notes are on the crystal's structure and ground state.", "Learned potentials relaxed some other structures of this formula and put them higher, and DFT didn't calculate them, so one may still be lower.", "In its magnetic order, a distortion strains the crystal by up to 0.3%, which is averaged out in the structure that is given."]}, "run_times": {"this_property": ["Our DFT code, r²SCAN single point with Bader charges (16 atoms, 432 k-points, spin-polarised): 49 s on 16 vCPUs (AMD EPYC)."]}}